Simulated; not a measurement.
{"formula": "CoPd7", "space_group": "I4/mmm", "property": "Raman spectrum", "method": {"name": "harmonic modes at Γ, from force constants by displacements in r²SCAN", "program": "The DFT code, with our own scripts for the modes and their symmetries", "known_error": "In our tests on 8 metals, half of 23 measured Raman lines were met within 2.1%, but three were 13 to 15% off."}, "notes": ["The lines' areas aren't calculated.", "Scattering by magnons is left out.", "The k-points can move a metal's low modes far: in our tests a denser mesh raised one by half in one metal, and made a large imaginary one real in another.", "The remaining notes are on the crystal's structure and ground state.", "r²SCAN puts the magnetic metals Cr, Fe and Co too low in energy beside many of their compounds, so one that has been made can seem unstable, most of all where that element is among its competing phases.", "r²SCAN can give a metal moments that are too large, or that the real one lacks, and can choose the wrong order."], "caution": "Some of these results are doubtful; see the notes after them.", "values": {"lines_allowed_by_symmetry": 6, "strongest_line_cm-1": null, "strongest_line_percent_of_area": null, "strongest_line_efficiency_1e-9_per_cm_per_sr": null, "total_efficiency_1e-9_per_cm_per_sr": null, "lines": [{"frequency_cm-1": 95, "symmetry": "Eg", "kinetic_energy_and_motion": "Pd 100%"}, {"frequency_cm-1": 143, "symmetry": "B1g", "kinetic_energy_and_motion": "Pd 100%"}, {"frequency_cm-1": 144, "symmetry": "A1g", "kinetic_energy_and_motion": "Pd 100%"}, {"frequency_cm-1": 156, "symmetry": "A1g", "kinetic_energy_and_motion": "Pd 100%"}, {"frequency_cm-1": 175, "symmetry": "Eg", "kinetic_energy_and_motion": "Pd 100%"}, {"frequency_cm-1": 208, "symmetry": "Eg", "kinetic_energy_and_motion": "Pd 100%"}], "optical_modes_by_where_symmetry_allows_them": {"Raman": "2A1g + B1g + 3Eg", "infrared": "3A2u + 4Eu", "neither Raman nor infrared": "B2u"}}, "structure": {"cell": {"a": 3.863, "c": 15.661}, "sites": [["Co", "2a", 0, 0, 0], ["Pd", "2b", 0, 0, 0.5], ["Pd", "4e", 0, 0, 0.2513], ["Pd", "8g", 0, 0.5, 0.121]], "relaxed_in": "r²SCAN", "starting_structure": "a calculated one from the Alexandria database"}, "ground_state": {"method": "r²SCAN", "program": "dft", "energy_above_hull_meV_per_atom": 11, "magnetic_order": "ferromagnetic"}, "notes_on_the_results": {"notes": ["In r²SCAN the crystal has no gap, so any laser would be in resonance.", "Its harmonic spectrum, by frozen waves, isn't settled, since shifts of the atoms by about 0.003 Å changed the energy or the moments by more than harmonic forces allow. So its stability isn't known, and the same may have spoilt the numbers here."]}, "run_times": {"this_property": ["r²SCAN finite-difference Γ-point phonons with their ground state (8 atoms, 800 k-points, spin-polarised): 6.0 min on 16 vCPUs (AMD EPYC)."]}}